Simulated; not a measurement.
{"material": "amorphous SiO₂/largely crystalline HfO₂ with an oxide layer of 50% B and 50% Zr", "family": "dipole layers between amorphous silica and largely crystalline hafnia", "design": {"dopant": "B", "codopant": "Zr", "share": 50}, "added_cations_1e14_per_cm2": {"B": 3.63, "Zr": 3.63}, "method": "Learned potentials made this structure. NEP89 quenched the two films, and PET-MAD relaxed them, and then, with every mass set to 25 u, melted the middle of the stack at 5000 K, held it at 3200 K for 4.5 ps, cooled it to 1400 K in 9 ps and then to 100 K, and relaxed it. r²SCAN at 500 eV (PAW, Γ point, dipole correction) then relaxed it for up to 12 steps, towards 0.12 eV/Å. Atoms tagged 0 stayed where the potentials put them, and those tagged 2 moved as one body. The undoped stacks' and crystalline oxides' values were calculated beforehand in the DFT code, with the same PAW files. A threshold shift is the vacuum step of a blank, which is the same stack with a layer of HfO₂, less this stack's.", "check_against_measurements": "This method missed its check: for six elements, differences between mean shifts were 0.32 V off, where 0.25 was allowed and predicting no change gives 0.44. That supports a large change's direction, and not its size. The other quantities are unchecked. No measured shift was compared for B. No measured shift was compared for Zr.", "limits": "There is no silicon channel, gate metal or fixed charge, and the layer was put at the interface by hand. The potentials have no explicit long-range electrostatics. PET-MAD's energies favour large dipoles more than r²SCAN's do, so it probably exaggerates differences between layers. The slab's free faces can set its gap. The melt's height is fixed by an assumed volume for each oxide, which the added thickness mostly repeats.", "note": "This is one small glass. Its step scatters from glass to glass by 0.6 to 1.2 V, depending on the layer, so only the mean of many is a prediction. A state's shares are as the DFT code divides it among the atoms, and another division would give other shares.", "zero_of_the_shifts": "The blank only adds HfO₂ to HfO₂, which should shift nothing, yet its vacuum step lies 0.26 ± 0.05 V from that of the stack with no layer, for an unknown cause. So the zero of these shifts is unsure by about that much, and those from the blank were mostly more negative than the measured ones. This layer's mean shift is negative from the blank and positive from the stack with no layer, so the calculation doesn't show which way it moves a threshold.", "threshold_shift_of_all_cells_V": {"mean": -0.126, "standard_error": 0.064, "cells": 127, "mean_from_the_stack_with_no_layer": 0.138}, "r2SCAN": {"vacuum_step_hafnia_less_silica_eV": -1.693, "slab_gap_eV": 4.184, "highest_filled_state_shares": {"Si": 0.0, "O": 0.94, "Hf": 0.02, "Zr": 0.01, "B": 0.02}, "lowest_empty_state_shares": {"Si": 0.0, "O": 0.45, "Hf": 0.55, "Zr": 0.0, "B": 0.0}, "threshold_shift_V": 0.153, "largest_force_left_eV_per_angstrom": 0.065, "dopants": {"B": {"effective_coordination_number": 2.97, "oxygen_bond_angstrom": 1.376, "share_of_its_oxygens_on_Si": 0.1, "share_of_its_oxygens_on_Hf": 0.6}, "Zr": {"effective_coordination_number": 4.25, "oxygen_bond_angstrom": 2.03, "share_of_its_oxygens_on_Si": 0.19, "share_of_its_oxygens_on_Hf": 0.62}}, "Si_O_Si_bridges": 46, "oxygens_on_one_Si": 4, "O_O_bonds": 0}, "structure_from_the_learned_potentials": {"cell_angstrom": [10.5, 10.5, 29.0], "elements": "Si O Si O O O O Si Si Si O Si Si O O O O O Si O O O Si Si O O Si O O Si Si O Si O O O O O Si O O Si O O O O O Si Si O O O O Si Si O O O O O O Si Si O O O O Si O Si O O O Hf Hf O Hf Hf O Hf Hf O O O O O O O O O Hf Hf Hf O O O O O O O Hf Hf Hf Hf O O O O Hf O O O Hf O O Hf O O O O O Hf O O O O O Hf O O O O Hf O Hf Hf Hf Hf O O O O O Hf O O O Zr O O B O Zr O Zr Zr O O O B O B O B O O", "tags": "1111100100001101100111010101011000010011100001010010110000011100101110112221112112112111112221111212111212121111121222121121221211121111121112211111111111111111111111", "positions_angstrom": [[6.301, 6.695, 9.617], [9.507, 9.224, 12.62], [1.583, 4.065, 10.48], [3.462, 1.679, 11.901], [7.003, 0.619, 9.247], [4.228, 0.771, 5.952], [3.615, 0.023, 8.306], [0.494, 6.63, 10.014], [8.544, 1.323, 6.068], [1.654, 8.799, 6.572], [7.317, 7.693, 6.049], [6.32, 3.353, 6.104], [7.037, 5.508, 12.342], [7.502, 2.968, 10.028], [10.498, 6.438, 8.493], [6.59, 5.623, 10.779], [9.962, 7.528, 10.838], [3.289, 8.769, 6.403], [4.272, 9.977, 6.921], [6.522, 8.193, 10.204], [1.211, 0.578, 12.771], [7.284, 1.579, 14.244], [1.027, 1.058, 5.783], [6.436, 2.148, 9.078], [3.034, 5.487, 7.969], [4.959, 2.177, 9.749], [7.544, 6.204, 6.692], [3.071, 4.767, 10.519], [8.376, 9.32, 7.932], [4.86, 1.408, 11.172], [7.607, 2.66, 11.648], [3.107, 3.1, 7.078], [0.102, 6.146, 6.913], [7.594, 2.522, 5.519], [7.888, 10.376, 5.652], [8.796, 1.562, 11.996], [9.104, 5.886, 6.384], [1.35, 9.315, 8.114], [1.904, 1.364, 11.554], [9.434, 10.417, 10.142], [0.484, 5.205, 10.833], [2.081, 4.222, 7.613], [1.308, 1.248, 7.389], [0.946, 4.78, 6.606], [2.177, 1.953, 5.005], [1.256, 2.868, 11.487], [8.712, 1.345, 7.712], [6.023, 9.232, 11.344], [7.343, 9.203, 6.652], [6.665, 4.953, 6.111], [6.096, 2.09, 12.016], [1.139, 9.95, 5.525], [4.926, 10.316, 10.882], [3.261, 6.035, 9.483], [8.544, 0.18, 8.836], [5.803, 9.532, 7.044], [6.145, 2.661, 7.582], [0.892, 7.412, 6.264], [7.179, 6.339, 8.27], [7.887, 4.079, 12.401], [1.36, 3.624, 8.938], [8.854, 10.435, 11.698], [2.012, 0.276, 8.5], [4.918, 3.121, 5.267], [5.336, 0.263, 13.818], [10.025, 1.533, 5.423], [1.776, 0.713, 10.046], [9.46, 7.562, 12.407], [4.699, 6.696, 9.396], [3.613, 2.255, 5.778], [2.073, 7.078, 9.92], [7.322, 10.037, 11.773], [2.12, 9.622, 22.146], [9.126, 7.95, 23.276], [0.387, 5.514, 21.668], [7.82, 6.434, 16.259], [9.138, 2.617, 21.06], [8.502, 2.246, 15.554], [9.136, 4.524, 22.174], [0.332, 5.476, 17.848], [5.5, 7.79, 19.447], [7.377, 6.705, 23.404], [2.125, 9.552, 15.508], [7.388, 3.593, 20.607], [5.624, 1.558, 22.851], [0.65, 1.376, 17.038], [4.78, 9.212, 17.861], [3.884, 1.3, 17.188], [5.593, 6.649, 17.836], [5.572, 4.13, 18.274], [3.867, 0.223, 22.683], [7.368, 0.222, 22.695], [5.624, 7.959, 23.27], [3.885, 3.583, 20.635], [3.902, 1.068, 20.871], [5.42, 8.599, 12.718], [9.491, 7.245, 17.694], [3.879, 9.145, 23.986], [7.368, 1.055, 20.875], [9.127, 1.554, 22.867], [0.424, 0.462, 18.844], [2.296, 2.536, 17.07], [3.824, 0.229, 18.968], [3.887, 5.517, 21.667], [3.874, 6.241, 19.735], [2.126, 1.558, 22.849], [7.319, 8.99, 19.424], [2.115, 7.051, 21.47], [3.878, 5.46, 17.742], [2.16, 1.746, 19.111], [9.184, 4.502, 18.105], [7.194, 1.171, 16.969], [2.123, 2.633, 21.068], [5.637, 4.531, 22.164], [2.5, 4.746, 13.707], [0.366, 0.22, 22.694], [5.617, 7.05, 21.464], [3.876, 6.703, 23.407], [5.684, 1.489, 19.032], [0.372, 9.14, 23.995], [3.859, 8.88, 20.114], [7.538, 0.503, 18.831], [7.366, 9.143, 23.995], [4.858, 8.773, 14.977], [2.136, 4.528, 22.165], [0.377, 6.699, 23.413], [7.473, 6.291, 19.666], [7.392, 5.515, 21.666], [0.377, 3.631, 20.612], [9.156, 1.628, 19.177], [9.24, 9.984, 17.741], [5.626, 9.623, 22.134], [5.572, 2.511, 17.007], [0.192, 9.022, 19.818], [7.31, 5.193, 17.776], [9.071, 7.874, 19.587], [5.631, 2.603, 21.038], [2.123, 7.954, 23.275], [9.903, 3.252, 14.595], [2.105, 9.744, 18.418], [0.43, 1.087, 20.878], [9.13, 7.047, 21.468], [9.12, 9.618, 22.149], [2.068, 7.984, 19.596], [0.586, 5.547, 15.896], [8.762, 8.596, 15.854], [2.092, 2.199, 15.102], [1.087, 0.584, 14.818], [7.991, 6.829, 12.587], [0.398, 6.394, 19.721], [9.172, 9.799, 16.358], [3.931, 3.832, 16.428], [3.55, 8.426, 16.348], [9.504, 0.297, 15.457], [4.249, 4.686, 14.51], [0.533, 4.897, 14.102], [3.886, 6.284, 15.807], [2.011, 4.346, 18.058], [5.184, 2.468, 14.826], [8.661, 7.417, 16.545], [7.243, 3.663, 16.344], [5.233, 9.387, 13.842], [5.767, 5.338, 13.345], [5.908, 1.451, 14.227], [2.402, 7.105, 17.796], [10.426, 6.666, 13.338]]}, "structure_after_r2SCAN": {"cell_angstrom": [10.5, 10.5, 29.0], "elements": "Si O Si O O O O Si Si Si O Si Si O O O O O Si O O O Si Si O O Si O O Si Si O Si O O O O O Si O O Si O O O O O Si Si O O O O Si Si O O O O O O Si Si O O O O Si O Si O O O Hf Hf O Hf Hf O Hf Hf O O O O O O O O O Hf Hf Hf O O O O O O O Hf Hf Hf Hf O O O O Hf O O O Hf O O Hf O O O O O Hf O O O O O Hf O O O O Hf O Hf Hf Hf Hf O O O O O Hf O O O Zr O O B O Zr O Zr Zr O O O B O B O B O O", "tags": "1111100100001101100111010101011000010011100001010010110000011100101110112221112112112111112221111212111212121111121222121121221211121111121112211111111111111111111111", "positions_angstrom": [[6.355, 6.731, 9.626], [9.652, 9.322, 12.59], [1.598, 4.076, 10.47], [3.567, 1.8, 11.893], [7.023, 0.644, 9.267], [4.228, 0.771, 5.952], [3.615, 0.023, 8.306], [0.553, 6.657, 9.989], [8.544, 1.323, 6.068], [1.654, 8.799, 6.572], [7.317, 7.693, 6.049], [6.32, 3.353, 6.104], [7.286, 5.573, 12.319], [7.602, 3.013, 9.966], [10.498, 6.438, 8.493], [6.781, 5.715, 10.787], [10.076, 7.612, 10.809], [3.289, 8.769, 6.403], [4.272, 9.977, 6.921], [6.514, 8.256, 10.162], [1.434, 0.6, 12.802], [7.598, 1.588, 14.175], [1.027, 1.058, 5.783], [6.498, 2.186, 9.07], [3.034, 5.487, 7.969], [5.045, 2.27, 9.777], [7.544, 6.204, 6.692], [3.092, 4.752, 10.503], [8.376, 9.32, 7.932], [4.972, 1.504, 11.196], [7.757, 2.725, 11.58], [3.107, 3.1, 7.078], [0.102, 6.146, 6.913], [7.594, 2.522, 5.519], [7.888, 10.376, 5.652], [8.936, 1.618, 11.912], [9.104, 5.886, 6.384], [1.35, 9.315, 8.114], [2.023, 1.411, 11.548], [9.506, 10.44, 10.089], [0.528, 5.24, 10.834], [2.081, 4.222, 7.613], [1.308, 1.248, 7.389], [0.946, 4.78, 6.606], [2.177, 1.953, 5.005], [1.311, 2.886, 11.494], [8.712, 1.345, 7.712], [6.108, 9.308, 11.32], [7.343, 9.203, 6.652], [6.665, 4.953, 6.111], [6.247, 2.175, 12.015], [1.139, 9.95, 5.525], [5.01, 10.412, 10.918], [3.301, 6.02, 9.478], [8.544, 0.18, 8.836], [5.803, 9.532, 7.044], [6.145, 2.661, 7.582], [0.892, 7.412, 6.264], [7.179, 6.339, 8.27], [8.096, 4.127, 12.335], [1.355, 3.628, 8.936], [8.97, 10.489, 11.655], [2.012, 0.276, 8.5], [4.918, 3.121, 5.267], [5.566, 0.374, 13.792], [10.025, 1.533, 5.423], [1.841, 0.74, 10.055], [9.661, 7.667, 12.396], [4.759, 6.628, 9.44], [3.613, 2.255, 5.778], [2.131, 7.087, 9.893], [7.442, 10.074, 11.722], [2.669, 9.705, 22.089], [9.675, 8.034, 23.219], [0.936, 5.597, 21.61], [8.354, 6.56, 16.187], [9.689, 2.701, 21.011], [8.888, 2.318, 15.386], [9.684, 4.608, 22.116], [0.835, 5.575, 17.782], [6.039, 7.879, 19.379], [7.926, 6.789, 23.347], [2.729, 9.585, 15.442], [7.937, 3.679, 20.562], [6.173, 1.642, 22.793], [1.255, 1.318, 16.973], [5.329, 9.294, 17.848], [4.41, 1.377, 17.151], [6.096, 6.746, 17.748], [6.106, 4.227, 18.232], [4.416, 0.306, 22.626], [7.917, 0.306, 22.637], [6.172, 8.042, 23.212], [4.431, 3.67, 20.583], [4.442, 1.158, 20.818], [5.573, 8.689, 12.728], [10.032, 7.363, 17.632], [4.427, 9.228, 23.929], [7.915, 1.139, 20.818], [9.676, 1.638, 22.809], [0.955, 0.522, 18.805], [2.812, 2.596, 17.022], [4.362, 0.31, 18.928], [4.436, 5.601, 21.609], [4.427, 6.315, 19.684], [2.674, 1.642, 22.791], [7.854, 9.088, 19.388], [2.664, 7.135, 21.412], [4.38, 5.538, 17.707], [2.684, 1.841, 19.061], [9.687, 4.604, 18.036], [7.727, 1.307, 16.92], [2.67, 2.717, 21.017], [6.186, 4.614, 22.106], [2.813, 4.833, 13.669], [0.914, 0.304, 22.636], [6.166, 7.134, 21.406], [4.425, 6.787, 23.35], [6.224, 1.594, 18.983], [0.921, 9.224, 23.937], [4.401, 8.958, 20.086], [8.08, 0.605, 18.771], [7.915, 9.227, 23.938], [5.542, 8.888, 15.057], [2.685, 4.612, 22.108], [0.926, 6.783, 23.356], [8.003, 6.383, 19.59], [7.94, 5.598, 21.609], [0.924, 3.719, 20.565], [9.704, 1.721, 19.125], [9.74, 10.088, 17.681], [6.174, 9.707, 22.077], [6.08, 2.614, 16.978], [0.704, 9.112, 19.768], [7.824, 5.293, 17.671], [9.588, 7.951, 19.529], [6.179, 2.692, 20.986], [2.671, 8.037, 23.218], [10.278, 3.417, 14.527], [2.648, 9.83, 18.411], [0.974, 1.174, 20.829], [9.678, 7.131, 21.411], [9.669, 9.701, 22.092], [2.596, 8.076, 19.555], [1.018, 5.711, 15.835], [9.33, 8.705, 15.778], [2.595, 2.266, 15.052], [1.611, 0.615, 14.836], [8.231, 6.876, 12.608], [0.932, 6.484, 19.663], [9.675, 9.919, 16.298], [4.42, 3.9, 16.438], [4.133, 8.46, 16.305], [9.982, 0.439, 15.411], [4.571, 4.682, 14.47], [0.864, 5.071, 14.041], [4.333, 6.33, 15.767], [2.487, 4.426, 17.977], [5.566, 2.6, 14.758], [9.214, 7.529, 16.476], [7.707, 3.77, 16.24], [5.593, 9.493, 13.854], [6.039, 5.4, 13.336], [6.216, 1.541, 14.15], [2.94, 7.197, 17.773], [10.709, 6.842, 13.297]]}, "run_times": ["melt and quench of 2 cells with the learned potential PET-MAD, 64 runs (166 atoms): 2,030 to 6,661 s each on 4 vCPUs (AMD EPYC, Intel Xeon).", "r²SCAN relaxation, 127 runs (166 atoms): 93 to 760 s each on 16 vCPUs (AMD EPYC, Intel Xeon).", "HSE06 single point, 4 runs (166 atoms): 392 to 608 s each on 16 vCPUs (AMD EPYC)."]}